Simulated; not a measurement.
{"title": "H• breaking the Si–Si back bond of (*Ge)(*Si)(*SiH)SiH, on Si(100)-(2×1), with one H on each dimer atom", "sort": "a radical's attack on a back bond", "process": "chemical etching, by neutral molecules or atoms in a vacuum, with no ions, light or solvent", "equation": "(*Ge)(*Si)(*SiH)SiH + H(g) → (*Ge)(*SiH)SiH₂ + *Si•", "notation": "A star marks an atom that is bound to the rest of the solid, a dot a dangling bond, and (g) one molecule or atom in the gas.", "surface": "Si(100)-(2×1), with one H on each dimer atom. Ge took the place of one of the Si atoms that bind the reacting atom to the solid.", "molecules": ["H, hydrogen atom"], "series": [{"series": "A radical breaks one of a surface atom's bonds (the etchant: H; the surface: Si(100)-(2×1), with one H on each dimer atom; the site: 1; the atom's end groups: H; the atom's bonds to the solid: 3; the atom that the radical attacks: the reacting one; the atom's replaced neighbours: 1 Ge; the kind of bond: one to the solid)", "what_changes": "the bond", "here": "to *Si (a back bond)"}, {"series": "A radical breaks one of a surface atom's bonds (the etchant: H; the surface: Si(100)-(2×1), with one H on each dimer atom; the site: 1; the atom's end groups: H; the atom's bonds to the solid: 3; the atom that the radical attacks: the reacting one; the kind of bond: one to the solid)", "what_changes": "the atom's replaced neighbours, and where an atom has unlike bonds the one that breaks", "here": "1 Ge, bond to *Si (a back bond)"}], "method": {"slab": "The slab was cut from the bulk crystal, with 7 atomic layers and an H-capped back. The lowest 2 layers and their H are held. For this record DFT relaxed all but the 32 held atoms of the slab's 80 (GeSi₅₅H₂₄), in a periodic cell of 10.87 by 10.87 Å at 90° (1.18 nm²) that is 25 Å high.", "dft": "Plane-wave PAW DFT, with a cutoff of 510 eV (around which the plane waves fade out), a 2×2 mesh of k-points shifted from Γ by 0.5 and 0.5 of a step, Gaussian smearing of 0.01 eV and a dipole correction. Each gas is one molecule in a box, at the same cutoff. Structures were converged on r²SCAN+rVV10's own forces, to 0.03 eV/Å unless a doubt says otherwise, by our optimiser, in which a learned potential only chooses the next point. Each energy is then a single point with a search for lower electronic states, magnetic ones included. The values in HSE06-D3(BJ), rev-vdW-DF2 and RPBE are such single points on r²SCAN+rVV10's structures, and not those methods' own minima or saddles. RPBE has no dispersion term, so can put a state that dispersion binds, as it does a large adsorbed molecule, far too high.", "search": "Paths were searched with the potential PET-MAD (PET-MAD-S 1.6, learned from r²SCAN without spin), with D3(BJ) added. From 1 choice of reacting atoms it relaxed 80 poses with the bonds half made, tried to climb from 3 of them to saddles, and drove the bonds from 26 other starts, and found 0 paths. The lowest paths, if any, were then tried in DFT. A lower path, or another reaction altogether, may exist. Any barrier between the gas and the path's start wasn't searched for in DFT. Beside those counts, a second search from 24 new starts, with another learned potential, offered DFT no further path. Paths that begin after some other reaction were refused. The lowest product was also sought by a second search, from new starts. Products with no other broken bond were also sought from every side of the bond. The searches for paths gave DFT none of this step. In a further try DFT led the etchant to the bond along 5 open lines, which PET-MAD had helped to choose. On a line, one of the etchant's atoms was held near points 0.2 Å apart while the rest relaxed roughly, and was then let go. Saddles were sought freely from the humps of any line that ended as asked. Of 5 starts, 3 gave the step's new bonds with no other change, and 2 took the etchant to another atom or bond. The path that is given came from that try.", "clusters": "A value “on a cluster” is the slab's in HSE06-D3(BJ), plus the named method's less HSE06-D3(BJ)'s on H17GeSi8, which is cut from each structure around the reacting atoms, with H on its 12 cut bonds. A gas is its own cluster. Those runs are the DFT code's, all-electron and scalar-relativistic, with the functionals in x2c-TZVPPall with added diffuse functions, and with no counterpoise correction. CCSD(T) is on restricted Hartree–Fock orbitals, with a frozen core and frozen natural orbitals, in x2c-TZVPPall, and MP2 adds the step to x2c-QZVPPall with diffuse functions, without extrapolating. Whatever the cluster leaves out, such as most of a molecule's binding by dispersion, stays the hybrid's. As a test of the cut, the change from r²SCAN+rVV10 to HSE06-D3(BJ) in the reaction energy differs by 0.03 eV between cluster and slab, or 3% of that value.", "zero_point_terms": "They are harmonic, from the vibrations of 11 atoms at and around the reacting bonds, with all the others held.", "warnings": "The optimiser's points go through the program's interface for dynamics, which can warn of a trajectory's energy whenever the search jumps to an unrelated structure. A real change of electronic state at a given structure shows against its single point, and is then listed as a doubt."}, "known_errors": ["For five abstractions of H from silanes and germane by H or Br atoms in the gas, whose measured activation energies are 0.03 to 0.22 eV, r²SCAN+rVV10 and HSE06-D3(BJ) gave no barrier, and CCSD(T) on r²SCAN+rVV10's paths was 67% too low, so all missed our mark. The highest step of one atom's removal didn't predict the measured activation energies of eight whole etches of Si and SiO₂, and missed our mark. Three of those, all by halogens or their atoms, had a stage for which no path to a stable product was found, and the other five were off by 0.8 eV on average (about 80%).", "In a random 44 steps with a whole barrier, a harder search from another seed moved that by a mean 0.04 eV (3%), and lowered no highest saddle by over 0.05 eV, but in two it found only a barrier 0.3 or 0.5 eV (5 or 48%) higher. Of eight with a partial or stray path, it lowered one by 1.05 eV (75% of those barriers' mean). Of 11 with no barrier, it gave a saddle in one. ", "Energies are electronic ones, extrapolated to no smearing, with no zero-point, thermal or entropy terms and no spin–orbit coupling. They hold for this slab and coverage, and the slab's size wasn't varied for this case."], "doubts": ["Semilocal DFT spreads an unpaired electron too widely, which usually lowers a radical's barriers, and can remove them.", "This is the flat monohydride, whereas a wafer that was last cleaned in HF is rougher and richer in H."], "reacting_bonds": {"mechanism_searched": "The radical binds to the reacting Si atom, and the bond parts. An attack on the bond's other atom is another step.", "site_and_mechanism": "directly", "bonds_to_form": ["Si49–H81"], "bonds_to_break": ["Si49–Si41"]}, "outcome": "No barrier was found along this path. DFT followed it to the reacted state. It starts 0.06 eV below the reactants apart, with the gas's nearest atom 2.5 Å from one of the surface's. The etchant was led in along one line, and was let go 1.9 Å from the atom at which it was aimed. From any point to a later one the energy rose by no more than 0.01 eV. A free etchant may well be drawn to another atom first.", "values": [{"quantity": "barrier from the path's start to its end", "definition": "No saddle was found, in r²SCAN+rVV10. The other methods didn't test that.", "eV": {"r²SCAN+rVV10": 0.0}}, {"quantity": "reaction energy", "definition": "The energy of the path's end less that of the reactants apart. It's negative where the step releases energy. The product is the minimum in which this path ends, and may not be the lowest.", "eV": {"r²SCAN+rVV10": -1.02, "CCSD(T) on a cluster": -0.93, "HSE06-D3(BJ)": -0.95, "rev-vdW-DF2": -1.11, "RPBE": -0.9, "ωB97M-V on a cluster": -0.99}, "agreement": "The slab's 3 methods with dispersion agree on the sign, and span 0.16 eV, or 16% of r²SCAN+rVV10's value. RPBE, without dispersion, has the same sign as r²SCAN+rVV10.", "zero_point_term_to_add_eV": {"r²SCAN+rVV10": 0.19}}], "notes": ["A separate search over sites and conformers found no product of this equation alone that lies more than 0.05 eV below this path's."], "states": {"about": "All of these are r²SCAN+rVV10's, unless a key names another method. An atom's number is its place in the cell, and a bonded neighbour is any atom within about 1.3 times the sum of the covalent radii, which at a saddle can be a mere contact. Energies count from the surface before the step, with any arriving gas far away. Stiff vibrations are the harmonic ones above 1300 cm⁻¹, of the atoms around the reacting bonds alone. Bader's charges are left out where their basins were doubtful, and on a slab with covalent bonds between like atoms, where their signs can mislead. Löwdin's are on another scale, and are too positive by the electrons that their orbitals miss, as their mean shows. Atoms' moments are Hirshfeld's. A slab's gap and edges are those of the whole thin slab at its k-points, surface states and underside included, so they aren't the material's own. Those points omit Γ, so they can overstate even the slab's gap, and serve only to compare states. The dipole is the whole cell's, and is positive where its positive end is on top.", "in_order": [{"state": "the surface before the step", "is": "a minimum", "lengths_Å": {"Si49–Si41": 2.35}, "stiff_vibrations_per_cm": [2155, 2159, 2163], "bonded_neighbours_Å": {"Si41": "Si37 2.35, Si49 2.35, Si50 2.35, Si34 2.38", "Si49": "H73 1.49, Si41 2.35, Si52 2.41, Ge48 2.39"}, "loewdin_charges_e": {"Si41": 0.01, "Si49": 0.18, "mean of all atoms": 0.04}, "gap_eV": {"r²SCAN+rVV10": 1.68, "HSE06-D3(BJ)": 2.11}, "band_edges_from_the_vacuum_eV": {"r²SCAN+rVV10": {"highest_filled": -5.23, "lowest_empty": -3.54}, "HSE06-D3(BJ)": {"highest_filled": -5.47, "lowest_empty": -3.36}}, "dipole_e_Å": 0.04}, {"state": "the arriving gas", "is": "an atom of H", "bonded_neighbours_Å": {"H81": "none"}, "loewdin_charges_e": {"H81": 0.0, "mean of all atoms": 0.0}, "moments_muB": {"molecule": 1.0, "H81": 1.0}}, {"state": "the path's start", "is": "no minimum, but the outer end of the line along which the etchant was led", "energy_eV": -0.06, "lengths_Å": {"Si49–H81": 3.49, "Si49–Si41": 2.35}}, {"state": "the path's end", "is": "a minimum", "energy_eV": -1.02, "lengths_Å": {"Si49–H81": 1.5, "Si49–Si41": 3.31}, "stiff_vibrations_per_cm": [2114, 2149, 2160, 2181], "bonded_neighbours_Å": {"Si41": "Si37 2.32, Si50 2.34, Si34 2.34", "Si49": "H73 1.49, H81 1.50, Si52 2.38, Ge48 2.43", "H81": "Si49 1.50"}, "loewdin_charges_e": {"Si41": 0.01, "Si49": 0.28, "H81": -0.07, "mean of all atoms": 0.04}, "moments_muB": {"cell": 1.0, "Si41": 0.49}, "gap_eV": {"r²SCAN+rVV10": 0.87, "HSE06-D3(BJ)": 1.17}, "dipole_e_Å": 0.01}]}, "structures": {"about": "Positions in Å of the reacting groups and the atoms that hold them, with the vacuum along +z. The minima and saddles are r²SCAN+rVV10's. The slab is periodic in its plane, so two bonded atoms may be printed a cell apart.", "the path's start": "Si34 2.72 8.15 12.49; Si37 5.44 5.43 12.23; Si41 4.16 6.72 13.73; Ge48 1.42 4.01 13.75; Si49 3.26 4.94 14.97; Si50 5.95 7.65 14.94; Si52 4.94 3.22 14.95; H73 2.89 5.32 16.37; H81 2.87 3.62 18.18", "the path's end": "Si34 2.70 8.19 12.44; Si37 5.41 5.41 12.23; Si41 4.19 6.81 13.61; Ge48 1.47 4.02 13.83; Si49 3.12 4.37 15.57; Si50 5.92 7.65 14.94; Si52 5.04 3.08 15.01; H73 3.35 5.73 16.14; H81 2.53 3.58 16.70"}, "run_times": ["r²SCAN+rVV10 relaxation, with the learned potential PET-MAD choosing the steps, 5 runs (80 to 81 atoms): 42 to 684 s each on 16 vCPUs (AMD EPYC, AMD EPYC 9755, Intel Xeon).", "r²SCAN+rVV10 single point, with a search for lower electronic states, 9 runs (80 to 81 atoms): 53 to 294 s each on 16 vCPUs (AMD EPYC, Intel Xeon).", "search for the step's paths with the learned potential PET-MAD and D3(BJ), 2 runs (81 atoms): 363 to 3,517 s each on 16 vCPUs (AMD EPYC).", "starts for a second search with the learned potential PET-MAD and D3(BJ), 2 runs (81 atoms): 107 to 112 s each on 8 vCPUs (AMD EPYC).", "searches for saddles and their ends with a learned potential, and not DFT, 2 runs (81 atoms): 10 to 52 s each on one shared H100.", "search for the lowest product with the learned potential PET-MAD and D3(BJ) (81 atoms): 161 s on 16 vCPUs (AMD EPYC).", "r²SCAN+rVV10 relaxation of a molecule in the DFT code, with the learned potential PET-MAD choosing the steps (1 atoms): 36 s on 8 vCPUs (AMD EPYC).", "r²SCAN+rVV10 single point of a molecule in the DFT code, with a search for lower electronic states (1 atoms): 39 s on 8 vCPUs (AMD EPYC).", "r²SCAN+rVV10 search for saddles and their ends in the DFT code, with the learned potential PET-MAD choosing the steps (81 atoms): 344 s on 16 vCPUs (AMD EPYC).", "rev-vdW-DF2 single point of a molecule in the DFT code, with a search for lower electronic states (1 atoms): 11 s on 8 vCPUs (AMD EPYC).", "RPBE single point of a molecule in the DFT code, with a search for lower electronic states (1 atoms): 8 s on 8 vCPUs (AMD EPYC).", "HSE06-D3(BJ) single point of a molecule in the DFT code, with a search for lower electronic states (1 atoms): 8 s on 8 vCPUs (AMD EPYC).", "rev-vdW-DF2 single point, with a search for lower electronic states, 3 runs (80 to 81 atoms): 45 to 77 s each on 16 vCPUs (AMD EPYC, Intel Xeon).", "RPBE single point, with a search for lower electronic states, 3 runs (80 to 81 atoms): 37 to 139 s each on 16 vCPUs (AMD EPYC, Intel Xeon).", "HSE06-D3(BJ) single point, with a search for lower electronic states, 2 runs (80 to 81 atoms): 15 to 27 s each on one H200.", "r²SCAN+rVV10 force constants by finite differences in the DFT code, 4 runs (80 to 81 atoms): 180 to 1,174 s each on 16 vCPUs (AMD EPYC, Intel Xeon).", "r²SCAN+rVV10 force constants by finite differences in the DFT code (1 atoms): 29 s on 8 vCPUs (AMD EPYC).", "single points of a molecule or a capped cluster in HSE06-D3(BJ), ωB97M-V, r²SCAN+rVV10, in a triple-zeta basis, in the DFT code, 5 runs (1 to 26 atoms): 4 to 62 s each on 8 vCPUs (AMD EPYC, Intel Xeon).", "CCSD(T) of a molecule or a capped cluster in a triple-zeta basis, with MP2 in a quadruple-zeta one, in the DFT code, 4 runs (25 to 26 atoms): 106 to 680 s each on 32 vCPUs (AMD EPYC, Intel Xeon).", "CCSD(T) of a molecule or a capped cluster in a triple-zeta basis, with MP2 in a quadruple-zeta one, in the DFT code (1 atoms): 3 s on 8 vCPUs (AMD EPYC).", "search for open lines to the bond with the learned potential PET-MAD and D3(BJ) (81 atoms): 263 s on 16 vCPUs (AMD EPYC).", "r²SCAN+rVV10 search for a direct attack in the DFT code, with the learned potential PET-MAD choosing the steps, 5 runs (81 atoms): 402 to 776 s each on 16 vCPUs (AMD EPYC, Intel Xeon).", "first guesses at the step's saddles with the learned potential PET-MAD and D3(BJ) (81 atoms): 118 s on 16 vCPUs (AMD EPYC).", "relaxations with a learned potential, and not DFT (81 atoms): 14 s on one shared H100.", "checks of the proposed structures with the learned potential PET-MAD and D3(BJ) (81 atoms): 23 s on 8 vCPUs (AMD EPYC).", "search for an intact product with the learned potential PET-MAD and D3(BJ) (81 atoms): 303 s on 16 vCPUs (AMD EPYC).", "HSE06-D3(BJ) single point, with a search for lower electronic states (81 atoms): 369 s on 16 vCPUs (Intel Xeon)."]}